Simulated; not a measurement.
{"formula": "NiAuZn3", "space_group": "P2_1/m", "property": "Bader charges", "method": {"name": "r²SCAN, with Bader's analysis of the density", "program": "our DFT code", "known_error": "In our tests on over 100 crystals, our DFT code's and VASP's mean charges of an element differed by 0.01 e in the median, and by about 0.3 e at most, in perchlorates, where our DFT code's match a calculation with all the electrons."}, "notes": ["Sites are numbered by element in the order of the structure's list, and are given only where an element's atoms differ by 0.05 e or more.", "A Bader charge is not an oxidation state: in a salt it's usually smaller, and in an alloy it also counts how the atoms share the space.", "Our own script averages the atoms' charges, and gives any maximum of the density on a bond between two like atoms of a non-metal or metalloid to those atoms.", "Electrons between the atoms, as in an electride, count as an atom's unless the density has a maximum there.", "The values leave out spin–orbit coupling."], "structure": {"cell": {"a": 5.959, "b": 3.708, "c": 6.24, "beta": 93.87}, "sites": [["Ni", "2e", 0.237, 0.25, 0.2781], ["Au", "2e", 0.6685, 0.25, 0.0573], ["Zn", "2e", 0.0339, 0.25, 0.8465], ["Zn", "2e", 0.4693, 0.25, 0.6499], ["Zn", "2e", 0.8518, 0.25, 0.459]], "relaxed_in": "r²SCAN", "starting_structure": "a calculated one from the Alexandria database"}, "values": {"mean_charges_e": {"Ni": -0.21, "Au": -0.66, "Zn": 0.29}, "charges_of_unlike_sites_e": {"Zn1": 0.38, "Zn2": 0.31, "Zn3": 0.18}, "mean_basin_volumes_Å3": {"Ni": 13.1, "Au": 19.3, "Zn": 12.1}}, "ground_state": {"method": "r²SCAN", "program": "our DFT code", "energy_above_hull_meV_per_atom": 60, "magnetic_order": "none"}, "run_times": {"this_property": ["Our DFT code, r²SCAN single point with Bader charges (10 atoms, 630 k-points): 26 s on 16 vCPUs (Intel Xeon)."]}}